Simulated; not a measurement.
{"formula": "BaDy2PdO5", "space_group": "P4/mbm", "property": "large polarons", "method": {"name": "r²SCAN, by Fröhlich's model and Feynman's solution of it, from the band masses, the Born charges and the vibrations at Γ", "program": "our DFT code", "known_error": "In our tests on six simple semiconductors and halides, the electrons' coupling lay within 20% of the value that follows from measurements in five (listed by Devreese, arXiv:cond-mat/0004497) and was half of it in CuCl (whose measured phonon we took from memory), and holes, edges of d or f bands and compounds of Pb, Bi or Po weren't tested; none of those tests used our PAW files with 4f in the core."}, "notes": ["With 4f held in the core, the band edges are those of the other electrons, and the real crystal may have a 4f level between them.", "Masses are in electron masses, at the polar phonons' energy from each band edge, and α is the Fröhlich coupling. The model leaves out short-range forces, which can trap a carrier whatever its α.", "Here k is in the reciprocal vectors of the cell that is given.", "The remaining notes are on the crystal's structure and ground state.", "Dy is calculated as trivalent, with its 4f electrons held in the core, so their moment and levels are left out. Its PAW file is pslibrary's, regenerated with an added f projector that was set by agreement with VASP.", "The gap in r²SCAN is usually too narrow, but the 4f levels that are left out, above all Pr's and Tb's, can really lie inside a wide gap, and make the real one narrower still."], "values": {"electron_frohlich_coupling": null, "electron_polaron_binding_meV": null, "electron_polaron_mass_m_e": null, "hole_frohlich_coupling": 4.51, "hole_polaron_binding_meV": 242, "hole_polaron_mass_m_e": null, "mean_longitudinal_polar_phonon_meV": 50}, "structure": {"cell": {"a": 6.512, "c": 5.855}, "sites": [["Ba", "2a", 0, 0, 0], ["Dy", "4h", 0.1731, 0.6731, 0.5], ["Pd", "2d", 0, 0.5, 0], ["O", "2b", 0, 0, 0.5], ["O", "8k", 0.3591, 0.8591, 0.259]], "relaxed_in": "r²SCAN", "starting_structure": "a measured one from the Crystallography Open Database"}, "ground_state": {"method": "r²SCAN", "program": "our DFT code", "energy_above_hull_meV_per_atom": 0, "magnetic_order_without_4f_moments": "none"}, "notes_on_the_results": {"notes": ["ε∞ is 5.10 and ε₀ is 22.7, and 1/ε∞ − 1/ε₀, as a mean over directions, is 0.152. The longitudinal polar modes that screen most lie between 25 and 88 meV. One mean stands for them only roughly.", "Electrons, at a point near k = (0.32, 0.25, 0.5): the conductivity mass is 3.2, and α uses ⟨√m⟩² = 3.7. Summed over the polar modes, α is 4.99, and with a mean phonon of 50 meV the length √(ħ/2mω) is 4.5 Å. The polaron is bound by 271 meV, and its mass is 25. With the band's anisotropy, the coupling adds to the polaron's mass, to first order, as α = 6.92 would in a round band. By direction and band, the masses run from about 1.5 to 37 or more, so one mass stands for them only roughly. The polaron's mass is unsure, since at so strong a coupling it rises steeply with any error in α, and the carrier may trap itself. None of these numbers for the electrons counts as a value, since in some directions their band turns back short of the energy at which its mass is fitted, so that the fitted masses jump from one direction to the next.", "Holes, at Z: the conductivity mass is 3.4, and α uses ⟨√m⟩² = 3.1, over 3 bands. Summed over the polar modes, α is 4.51, and with a mean phonon of 50 meV the length √(ħ/2mω) is 5.0 Å. The polaron is bound by 242 meV, and its mass is 11. The bands' mixing, which is left out, would make the polaron heavier. By direction and band, the masses run from about 1.6 to 8.3 or more, so one mass stands for them only roughly. So heavy a carrier, with so short a length, may really be a small polaron, which this model doesn't describe. The band is no ellipsoid, and by a rough estimate its warping could change the polaron's mass by over a fifth. So the polaron's mass counts as no value. Another valley at M, 0.07 eV further from the gap, is left out.", "Each band within 0.12 eV of an edge is calculated out to 0.4 Å⁻¹ from it, and interpolated smoothly between the calculated directions. The conductivity mass is from the carriers' mean squared speed in those bands, by Boltzmann's weights. Their kT is set to two fifths of the phonons' energy, so that a parabolic band's current would be carried at that energy.", "For the coupling and the range of masses, a band is taken as a parabola in each direction, which understates α and the polaron's mass where it flattens further out. Where it doesn't reach the phonons' energy, the parabola is fitted where it comes nearest to that, and is rough. In the coupling, a split-off band counts by its Boltzmann factor at 300 K, or is left out if it's over 0.04 eV away and flat in some direction. A polaron's mass is the conductivity mass times the factor that Feynman's whole solution gives for the ellipsoid that best fits its band."]}, "run_times": {"this_property": ["Our DFT code, r²SCAN DFPT Γ-point phonons, permittivity and Born charges with their ground state (18 atoms, 54 k-points, 96-point k-mesh for the field's response in a reduced basis): 4.4 min on 16 vCPUs (AMD EPYC).", "Our DFT code, r²SCAN single point with band energies, 2 runs (18 atoms, 36 k-points): 10 s (bands at 49 k-points) and 23 s (bands at 196 k-points) on 16 vCPUs (AMD EPYC).", "Our DFT code, r²SCAN single point with band energies, 4 runs (18 atoms, 36 k-points): from 11 s (bands at 7 k-points) to 13 s (bands at 10 k-points) on 4 vCPUs (AMD EPYC), summing to 48 s.", "Together these used 82 vCPU-minutes."]}}